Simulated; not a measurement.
{"formula": "Ca3SiO5", "space_group": "R3m", "property": "band gap under pressure", "method": {"name": "r²SCAN, from cells of slightly less and more volume with the shape and atoms relaxed, at 0 K", "program": "dft", "known_error": "In our tests of r²SCAN on nine mostly stiff crystals without moments, the gap's dE/d ln V was on average 1.0 eV from the measured one and its dE/dP 7 meV per GPa, though a soft crystal's error per GPa can be many times that."}, "notes": ["The remaining notes are on the crystal's structure and ground state.", "The gap in r²SCAN is typically 20 to 30% too narrow, by our tests."], "caution": "Some of these results are doubtful; see the notes after them.", "values": {"gap_slope_with_pressure_meV_per_GPa": 20.7, "gap_slope_with_log_volume_eV": -2.21, "least_direct_gap_slope_with_log_volume_eV": -2.21, "hydrostatic_bulk_modulus_GPa": 107}, "structure": {"cell": {"a": 7.028, "c": 25.458}, "sites": [["Ca", "9b", 0.158, 0.842, 0], ["Ca", "9b", 0.1745, 0.8255, 0.5463], ["Ca", "9b", 0.1749, 0.8251, 0.7792], ["Si", "3a", 0, 0, 0.2274], ["Si", "3a", 0, 0, 0.4492], ["Si", "3a", 0, 0, 0.6608], ["O", "3a", 0, 0, 0.0657], ["O", "3a", 0, 0, 0.291], ["O", "3a", 0, 0, 0.3862], ["O", "3a", 0, 0, 0.5955], ["O", "3a", 0, 0, 0.8141], ["O", "3a", 0, 0, 0.9413], ["O", "9b", 0.1256, 0.8744, 0.6833], ["O", "9b", 0.2061, 0.7939, 0.8748], ["O", "9b", 0.2084, 0.7916, 0.1393]], "relaxed_in": "r²SCAN", "starting_structure": "a calculated one from the Materials Project"}, "ground_state": {"method": "r²SCAN", "program": "dft", "energy_above_hull_meV_per_atom": 60, "band_gap_eV": 4.29, "magnetic_order": "none"}, "notes_on_the_results": {"notes": ["With 2% less and more volume (steps of 0.02 in ln V), and the shape and atoms relaxed, the pressure changes by +2.24 and −2.04 GPa, which is a bulk modulus of 107 GPa. Each 1% of volume changes a by 0.28% and c by 0.43%.", "The r²SCAN gap changes by +44 meV when squeezed and by −44 meV when stretched, so dE/d ln V is −2.21 eV and dE/dP is 20.7 meV per GPa.", "The gap stays direct, so the least direct gap has nearly the same slope.", "A small strain leads to a lower energy, so the structure may be unstable, and these results are for it with its symmetry kept.", "The remaining notes are on the crystal's structure and ground state.", "Another structure of this formula, one from the Materials Project in space group P-1, lies 44 meV per atom below the crystal."]}, "run_times": {"this_property": ["r²SCAN relaxation in a fixed cell, 5 runs (27 atoms, 128 k-points): from 29 s (3 steps) to 56 s (8 steps) on 16 vCPUs (AMD EPYC), summing to 3.4 min.", "r²SCAN single point with band energies (27 atoms, 36 k-points, bands at 26 k-points): 10 s on 16 vCPUs (AMD EPYC).", "r²SCAN single point with band energies, 2 runs (27 atoms, bands at 13 k-points): 32 s (36 k-points) and 41 s (25 k-points) on 4 vCPUs (Intel Xeon).", "Together these used 61 vCPU-minutes."]}}